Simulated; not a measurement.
{"formula": "CaCo4Sn6", "space_group": "I-42m", "property": "magnetic ground state among collinear orders", "method": {"name": "r²SCAN", "program": "dft", "known_error": "On metals of V to Ni other than oxides and halides in our tests, it told rightly whether a magnet has a net moment or is an antiferromagnet in 82 of 96, made strong magnets' net moments 14% too large on average, and gave moments to 13 of 22 that have no magnetic order. Its competing phases and elements may have used any of our builds. Put on one zero, their energies agreed within 0.13 meV per atom in nine of ten, but about one magnetic run in fifty ended in another state."}, "notes": ["The values leave out spin–orbit coupling.", "r²SCAN puts the magnetic metals Cr, Fe and Co too low in energy beside many of their compounds, so one that has been made can seem unstable, most of all where that element is among its competing phases. r²SCAN puts grey tin, the reference for Sn, about 0.1 eV per atom too far below white tin, the metal (against the real difference in Mehl et al., arXiv:2010.07168). So a metal's formation energy can be about 0.1 eV too high for each Sn atom, as our fit to measured intermetallics also finds, with a wide scatter. That changes its energy above the hull only where elemental Sn is a competing phase."], "structure": {"cell": {"a": 6.678, "c": 9.294}, "sites": [["Ca", "2a", 0, 0, 0], ["Co", "8i", 0.1698, 0.1698, 0.4231], ["Sn", "4c", 0, 0.5, 0], ["Sn", "8i", 0.1754, 0.1754, 0.7056]], "relaxed_in": "r²SCAN", "starting_structure": "a calculated one from the Open Quantum Materials Database"}, "values": {"magnetic_order": "none", "kind_of_order_is_decided_in_this_method": true, "net_moment_μB_per_formula_unit": 0.0}, "ground_state": {"method": "r²SCAN", "program": "dft", "energy_above_hull_meV_per_atom": 42}, "notes_on_the_results": {"notes": ["No lower state came from starting with parallel or opposed spins. The relaxation ended with a net 0.06 μB in its cell of 11 atoms, which counts as only a trace, so the final run had no spin."]}}